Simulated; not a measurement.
{"step": "Ti(NH)F2* → Ti(NH)F* + F*", "face": "TiN(100)", "about": "Part of a network of reactions for the thermal atomic layer deposition of TiN on itself. The slab was cut from the crystal at rev-vdW-DF2's lattice (a = 4.230 Å), and is 6.4 Å thick, with its lowest 50% of atoms held and N and Ti outermost. In rev-vdW-DF2 it had the lowest surface energy of 6 endings with the film's own formula, of 6 low-index faces that aren't polar, each in its smallest cell. In rev-vdW-DF2's tests of this slab with Cl, CO and an adatom, a finer k-mesh than the energies' moved an energy of adsorption by up to 0.03 eV (1.4%), a wider cell (where the site was the same) by 0.010 eV (0.5%), and more held layers by 0.12 eV (6.2%), where the percentages are of those energies' mean size. Its low work function can bring the program's warning of density in the vacuum, but 7.5 Å more vacuum moved the energies of NH₃, NH₂ and Br by under 0.001 eV (0.1% of their binding). Vibrations are taken on a rigid slab, so by the reduced mass the stretch of a bond to one of its N, other than H's, can be a quarter or more too low.", "method": "Plane-wave PAW DFT in our DFT code. rev-vdW-DF2 made the structures and vibrations, from starts that learned potentials proposed, and r²SCAN+rVV10, optB88-vdW and RPBE are single points on those structures. optB88-vdW is close kin to rev-vdW-DF2, so their agreement shows little, and RPBE has no dispersion, so it binds large fragments too weakly. A star marks what is adsorbed. Each fragment is alone in its cell on a clean face, where a film that grows is crowded and rough. Energies are electronic, with no zero-point energy unless they say so. The slab is Ti48N48, with its lowest 48 atoms held, in a cell of 1.07 nm² by 22.5 Å, with a dipole correction. Its k-mesh is 2×2 shifted for structures and 3×3 for energies, which are extrapolated from a Gaussian smearing of 0.2 eV. Each energy had a search for lower electronic states. rev-vdW-DF2's also tested for a magnet, and the other methods have spin only where it found one. Wavenumbers are with the slab held still, so by the reduced mass the stretch of a bond to one of its atoms is too low, by up to about half where that atom is much the lighter. Reactants and products are each at their lowest found, and apart, from runs that aren't among those timed here. Atoms count as bonded within 1.22 times the sum of their covalent radii plus 0.1 Å, and hollows of different stacking aren't told apart.", "search": "The learned potential PET-MAD began 18 scans and 40 guesses with the bonds half made, and refined the lowest, which it also tried at 24 other places. Another learned potential climbed from 32 copies of the lowest tops. DFT tried 3 of the lowest paths, and a lower one may exist. Moves between sites and conformers are taken to be faster than the step. One calculator jumped between all these structures, which is the likely cause of any warning on its trajectory's energy.", "known_errors": ["Against 15 barriers of small molecules on Ru, Rh, Ir and NiAl, derived from measurements (three are those of functionals that match molecular beams, one of them RPBE), the mean absolute error was 0.41 eV (46% of the mean size) in rev-vdW-DF2, 0.50 (55%) in r²SCAN+rVV10, 0.35 (39%) in optB88-vdW and 0.16 (18%) in RPBE. On average rev-vdW-DF2 put the 7 from the gas 0.56 eV (77%) too low, the 5 splittings on the surface 0.29 eV (31%) too low and the 3 recombinations 0.28 eV (22%) too high. In rev-vdW-DF2, 29 differences between them of over 0.2 eV (0.87 on average) were 58% off, and 86% had the right sign. So rev-vdW-DF2 missed our pass mark (0.2 eV and 25%, with differences under 50% off and 85% right in sign). RPBE met it. Trends between faces are barely tested. No measured case had a halogen, a precursor or a large ligand, or was on Mo or a silicide.", "In all 26 whole reactions that were checked against tabulated enthalpies (of metal halides, carbonyls and RuO₄), all four methods put the way from the gaseous precursor to the film too far uphill, by a mean 1.6 to 1.9 eV a molecule (47% to 57% of the mean size). Their spread doesn't show this error, and how it's shared among the steps is unknown.", "A random 162 steps were searched again on PET-MAD alone, about three times as hard and from another seed. In rev-vdW-DF2 its top was over 0.1 eV lower (about 14% of a typical barrier) in 24, and that much higher in 11. Only 10 of the lower ones were converged saddles that lead to the products, and those were at most 0.5 eV lower.", "As a test of the program alone, VASP made r²SCAN+rVV10 single points on the same structures for 1099 steps of smaller fragments without spin. Its barriers differed from our DFT code's by a mean 0.004 eV (0.6% of their mean size), and by at most 0.03."], "outcome": "The top is a saddle that was converged on DFT's forces, with a negative curvature along its mode. DFT relaxations from its two sides gave the structures before and after it. Those could stop at 0.05 eV/Å, so either may be a shelf and no true minimum.", "top_above_the_reactants_eV": {"rev-vdW-DF2": 1.75, "r²SCAN+rVV10": 1.86, "optB88-vdW": 1.75, "RPBE": 1.66, "range": "0.20 eV, 11% of their mean size (0.11 eV without RPBE)"}, "reaction_energy_eV": {"rev-vdW-DF2": 0.88, "r²SCAN+rVV10": 0.77, "optB88-vdW": 0.81, "RPBE": 0.94, "range": "0.17 eV, 20% of their mean size (0.11 eV without RPBE)", "signs": "agree"}, "rates": {"about": "By transition-state theory, at kT/h over the highest in free energy of the top and the two sides, with no tunnelling, diffusion or count of equivalent paths. Where two fragments meet, a constant is per site, and is to be multiplied by both coverages. The adsorbate's atoms vibrate harmonically on a rigid slab, with imaginary modes and those under 50 cm⁻¹ raised to that, which understates the entropy of what is loosely bound.", "°C": [200, 300, 400], "forward": {"rev-vdW-DF2_zero_point_change_to_the_top_eV": -0.02, "rev-vdW-DF2_prefactor_over_the_top_at_300_°C_per_s": "4.1e+12", "log10_rate_constant_per_s": {"rev-vdW-DF2": [-5.9, -2.7, -0.4], "r²SCAN+rVV10": [-7.0, -3.6, -1.2], "optB88-vdW": [-5.9, -2.6, -0.4], "RPBE": [-4.9, -1.9, 0.3], "range": [2.1, 1.7, 1.5], "range_without_RPBE": [1.1, 1.0, 0.8]}}, "backward": {"rev-vdW-DF2_zero_point_change_to_the_top_eV": -0.01, "rev-vdW-DF2_prefactor_over_the_top_at_300_°C_per_s": "6.7e+12", "log10_rate_constant_per_s": {"rev-vdW-DF2": [3.6, 5.2, 6.4], "r²SCAN+rVV10": [1.3, 3.3, 4.8], "optB88-vdW": [2.9, 4.7, 5.9], "RPBE": [5.3, 6.6, 7.5], "range": [4.0, 3.3, 2.7], "range_without_RPBE": [2.3, 1.9, 1.6]}}}, "in_rev-vdW-DF2": {"apart": {"Ti(NH)F2*": "Ti to 1 N and 4 Ti; F to 1 Ti; N to 1 Ti", "Ti(NH)F*": "Ti to 1 N and 4 Ti; F to 1 Ti; N to 1 Ti", "F*": "F to 1 Ti"}, "along_the_path": {"before": {"eV_against_the_top_on_the_structures_mesh": -1.72, "parting_Ti1–F2_Å": 1.92, "bonded": "Ti to 1 N and 4 Ti; F to 1 Ti (×2); N to 1 Ti"}, "top": {"eV_against_the_top_on_the_structures_mesh": 0.0, "parting_Ti1–F2_Å": 3.5, "bonded": "Ti to 2 N and 2 Ti; F to 1 Ti; N to 1 Ti"}, "after": {"eV_against_the_top_on_the_structures_mesh": -0.78, "parting_Ti1–F2_Å": 4.79, "bonded": "Ti to 1 N and 4 Ti; F to 1 Ti (×2); N to 1 Ti"}}, "at_the_top": {"bonds_to_the_slab_Å": {"Ti1–N(s)": [2.07, 2.47], "Ti1–Ti(s)": [2.62, 2.64], "F2–Ti(s)": [1.84], "N4–Ti(s)": [2.07]}, "own_bonds_Å": {"Ti1–F3": 1.81, "Ti1–N4": 1.8, "N4–H5": 1.02}, "bader_charge_e": -0.51, "bader_charges_e": {"Ti1": 1.78, "F2": -0.69, "F3": -0.69, "N4": -1.27, "H5": 0.36}, "work_function_eV": {"clean": 3.17, "with_it": 4.16}, "d_band_centre_of_the_bonded_atoms_when_clean_eV": 0.79, "largest_move_of_a_slab_atom_Å": 0.31, "wavenumbers_cm-1": "13i 82 98 135 145 165 197 249 378 447 495 563 657 777 3436", "structure_Å": "Ti1 0.00 0.00 1.88; F2 -1.89 2.94 2.00; F3 1.18 0.39 3.20; N4 -1.21 -1.32 2.05; H5 -1.49 -2.03 2.73; Ti(s) -1.24 -1.34 -0.03; Ti(s) 0.61 1.45 -0.21; N(s) -1.46 0.85 0.08; N(s) 0.92 -0.69 0.16; Ti(s) -1.95 2.99 0.16"}}, "run_times": ["a search for a fragment's poses with the learned potential PET-MAD (101 atoms): 326 s on 16 vCPUs (AMD EPYC).", "a search for a step's saddles with the learned potential PET-MAD (101 atoms): 1,235 s on 16 vCPUs (AMD EPYC).", "rev-vdW-DF2 search for a saddle and its ends in our DFT code, with the learned potential PET-MAD choosing the steps, 2 runs (101 atoms): 559 to 2,089 s each on 16 vCPUs (AMD EPYC, Intel Xeon).", "rev-vdW-DF2 relaxation of a slab in our DFT code (96 atoms): 72 s on 16 vCPUs (Intel Xeon).", "rev-vdW-DF2 single point on a slab in our DFT code, with a search for lower electronic states, 3 runs (96 to 101 atoms): 50 to 590 s each on 16 vCPUs (AMD EPYC, Intel Xeon).", "r²SCAN+rVV10 single point on a slab in our DFT code, with a search for lower electronic states, 2 runs (96 to 101 atoms): 131 to 212 s each on 16 vCPUs (AMD EPYC).", "optB88-vdW single point on a slab in our DFT code, with a search for lower electronic states, 2 runs (96 to 101 atoms): 63 to 105 s each on 16 vCPUs (AMD EPYC, Intel Xeon).", "RPBE single point on a slab in our DFT code, with a search for lower electronic states, 2 runs (96 to 101 atoms): 40 to 47 s each on 16 vCPUs (AMD EPYC, Intel Xeon).", "searches for saddles and their ends with a learned potential, and not DFT (101 atoms): 30 s on one shared H100.", "rev-vdW-DF2 force constants of an adsorbate by finite differences in our DFT code (101 atoms): 491 s on 16 vCPUs (Intel Xeon)."]}